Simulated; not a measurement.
{"formula": "CaZnOS", "space_group": "Pnma", "property": "band gap", "method": {"name": "HSE06, without phonons or spin–orbit coupling, but for the values that name the coupling", "program": "dft", "known_error": "In our tests on 150 semiconductors to which it gave 1 to 4 eV, HSE06 missed the measured gap by 0.3 eV on average, and was up to about 1 eV too narrow in ionic ones."}, "structure": {"cell": {"a": 5.711, "b": 3.749, "c": 13.141}, "sites": [["Ca", "4c", 0.2479, 0.25, 0.0919], ["Zn", "4c", 0.1608, 0.25, 0.8143], ["O", "4c", 0.3143, 0.25, 0.6849], ["S", "4c", 0.2429, 0.25, 0.4171]], "relaxed_in": "r²SCAN", "starting_structure": "a calculated one from the Open Quantum Materials Database"}, "values": {"band_gap_eV": 3.94, "gap_type": "direct", "valence_top_at": "Γ", "conduction_bottom_at": "Γ", "least_direct_gap_eV": 3.94, "band_gap_with_spin_orbit_eV": 3.93}, "measured": ["Measured on CaZnSO (P63mc): band gap 4.27 eV (powder, diffuse reflectance).", "Measured on ZnCaOS (hexagonal, P63mc): band gap 3.7 eV.", "Measured on CaZnSO (P63mc): band gap 3.7 eV (experimental value quoted from Sambrook et al. 2007).", "Measured on CaZnSO (P63mc): optical gap 4.5 eV (the peak of the host exciton's band, not its onset, at 10 K, by luminescence excitation spectroscopy, on a powder)."], "ground_state": {"method": "r²SCAN", "program": "dft", "energy_above_hull_meV_per_atom": 24, "band_gap_eV": 3.25, "magnetic_order": "none"}, "notes_on_the_results": {"notes": ["The gap with spin–orbit coupling is HSE06's, less the 0.01 eV that the coupling takes from the gap in r²SCAN on this structure.", "The remaining notes are on the crystal's structure and ground state.", "Another structure of this formula, one from the Materials Project in space group P6_3mc, lies 19 meV per atom below the crystal."]}, "run_times": {"this_property": ["HSE06 single point with band energies (16 atoms, 30 k-points, bands at 3 k-points): 17 s on 16 vCPUs (Intel Xeon).", "r²SCAN+SOC single point with band energies (16 atoms, 32 k-points, with a search for the band edges over many further k-points): 14 s on 16 vCPUs (AMD EPYC).", "Together these used 8.3 vCPU-minutes.", "Of these, the runs added for a study of the band edges with spin–orbit coupling (methods run: r²SCAN+SOC) used 3.7 vCPU-minutes.", "A calculation may also rest on runs that weren't added for it."]}}